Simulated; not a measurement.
{"property": "core-level binding energies and their shifts (XPS)", "surface": "bare RuAl(110)", "species": "O (oxygen atom), adsorbed whole. It is bonded to 1 Al and 2 Ru of the surface, in a hollow with no atom of the next layer beneath it.", "structure_from": "r²SCAN+rVV10 in our DFT code relaxed it, after a search with a learned potential. It's the lowest structure found in which the adsorbate stays whole, and its reactions, which may lead lower, weren't searched for. In that functional it lies at -6.14 eV from the clean slab and the free adsorbate.", "series": ["Core levels after adsorption of single atoms on bare RuAl(110), changing the element", "Core levels after adsorption of OHx on bare RuAl(110), changing the number of H", "Core levels after adsorption of O on bare silicides and aluminides, changing the compound"], "slab": "The slab was cut from the bulk crystal, with 4 atomic layers. The lowest 2 are held at the bulk's places. Here its cell has 32 Ru, 32 Al and O in all, on 1.00 nm², which makes 1.00 of the added species per nm².", "definition": "A binding energy is the energy that takes one electron out of that atom's core shell, with the other electrons relaxed and the nuclei held, as in the main line of an X-ray photoelectron spectrum (XPS). It counts from the Fermi level. For a shift from a gas, the clean face's work function is added. A shift is this line less the other, so that a positive one is a higher binding energy. Its initial-state part is the change in the depth of the shell's Kohn–Sham level without a hole, and its final-state part is the rest, which is negative where the hole is better screened. Satellites, multiplets and vibrations are left out.", "method": "Plane-wave PAW DFT in VASP 6.6.1, in r²SCAN, RPBE and PBEsol, all on that one structure, with a cutoff of 450 eV, real-space projectors, Gaussian smearing of 0.15 eV, a Γ-centred 3×3 mesh, and the Coulomb kernel cut off across the vacuum. The PAW files are Ru, Al_GW and O. Each energy is the difference of two self-consistent total energies, with and without the hole (ΔSCF). The hole is spherical and has no spin, and the rest of the core is frozen. The runs have no spin. The electron goes to the Fermi level. Our own classical correction, for a charge and its mirror image with the calculated dipole, takes out the repulsion of the hole's periodic images. Charges are Bader's, from critic2, and count the hole's own. They're only a rough guide to a shift, since a hole makes its atom's basin swell, and the border between two atoms of one element moves easily. So a species' gain of Bader electrons overstates what the hole draws from the slab, most of all where its atom is bonded to the surface. A bond here is a distance within about 0.4 Å of the sum of two covalent radii.", "scale": "The calculation gives only differences, so each functional is made to match one measured line of each element, which no shift depends on: O 1s at 539.9 eV in H2O gas (as given by Ozaki et al., 2016); Ru 3d5/2 at 280 eV from the Fermi level in ruthenium (as given by the X-Ray Data Booklet); Al 2p3/2 at 72.7 eV from the Fermi level in aluminium (as given by Preobrajenski et al., 2021).", "known_errors": "Our lab check was on faces of metals, clean and with atoms or small molecules. r²SCAN missed 19 measured shifts of the substrate's own top atoms by 0.07 eV on average, or 20% of their mean size (RPBE by 0.06 eV and PBEsol by 0.06 eV), and by 0.1 at most, and had the right sign in 15 of the 15 of 0.2 eV or more. It missed 34 binding energies by 0.20 eV on average, or 0.05% (RPBE by 0.26 eV and PBEsol by 0.27 eV), and by 0.7 at most. In a change of those from one species or surface to another it missed by 0.29 eV, or 23% of the changes' mean size. That met our own marks. It had no case like this one, with such a species on this sort of substrate, so these values' errors may be larger. The scale of Ru and Al is set in a metallic crystal, and carries over to other materials less well. On such scales r²SCAN's binding energies of gases were off from measurements by -0.1 to +0.1 eV for Sn, -1.2 to -0.3 eV for Ti, -1.1 to -0.3 eV for Cr, +0.3 to +0.4 eV for Fe and +0.2 to +0.9 eV for Co (at most 0.3%), and no other element was tested. A distance between such a line and another element's has that error too, and shifts between like compounds should be surer. On the molecules by which we chose the PAW files, r²SCAN's shifts differed on average from those of all-electron PySCF, whose whole core relaxes, by 0.03 eV for O (2%; 8 molecules; 0.05 eV in the final-state part alone), 0.34 eV for Ru (5%; 3 molecules; 0.07 eV in the final-state part alone) and 0.15 eV for Al (6%; 6 molecules; 0.09 eV in the final-state part alone). In tests on Al, Cu or Ru, a line moved by 0.02 eV on average and 0.07 at most with the holes twice as far apart, at the same coverage (6 holes, in PBEsol); by 0.01 eV on average and 0.02 at most with a finer k-mesh (6 holes, in PBEsol); by 0.04 eV on average and 0.14 at most with a cutoff of 600 eV and exact projectors (6 holes, in r²SCAN). At the top of a tall species the holes' distance moved one by 0.11 eV. No thicker slab of a metal was tested. No shift of a surface species from a free molecule was checked against measurements, and such a one also has the error of the face's vacuum level. The lines are for this coverage, and include the field of the species in the other cells. In three PBEsol tests outside metals, a quarter of the coverage moved a line by 0.14 to 0.37 eV, or 14 to 27% of the species' change to the vacuum level. A line also depends on its structure: bonds 0.02 Å shorter moved one molecule's Hf 4f by 0.22 eV.", "substrate": {"about": "Its own lines are of a hole in a supercell of 128 atoms of the bulk crystal, at the slab's calculated lattice. The scales' crystals have lattices of their own, so even a pure metal's line can differ a little from the one that sets its scale.", "binding_energy_eV": {"Ru 3d5/2": {"r²SCAN": 278.67, "RPBE": 278.71, "PBEsol": 278.68}, "Al 2p3/2": {"r²SCAN": 71.62, "RPBE": 71.71, "PBEsol": 71.67}}, "clean_face's_work_function_eV": {"r²SCAN": 4.75, "RPBE": 4.58, "PBEsol": 4.8}, "work_function_with_the_species_in_r²SCAN_eV": 4.88}, "lines": [{"line": "O 1s", "atom": "O1", "which_is": "O, bonded to Al and 2 Ru of the surface", "atoms_like_it_with_itself": 1, "bond_lengths_ang": {"surface Al": [1.79], "surface Ru": [2.01, 2.01]}, "height_over_the_clean_face's_outermost_heavy_atom_ang": 1.1, "binding_energy_eV": {"r²SCAN": 529.81, "RPBE": 529.9, "PBEsol": 530.11}, "shifts": [{"from": "free H2O's O bonded to 2 H", "eV": {"r²SCAN": -5.34, "RPBE": -5.42, "PBEsol": -4.99}, "initial-state_part_in_r²SCAN_eV": 0.71, "final-state_part_in_r²SCAN_eV": -6.05}], "in_r²SCAN": {"bader_charge_without_and_with_the_hole_e": [-1.16, -0.8], "species'_gain_of_bader_electrons_with_the_hole": 0.64, "correction_for_the_hole's_images_already_included_eV": 0.0}}, {"line": "Ru 3d5/2", "atom": "Ru2", "which_is": "surface Ru bonded to 6 Al and 4 Ru, and to O of the species", "atoms_like_it_with_itself": 2, "bond_lengths_ang": {"Al": [2.54, 2.6, 2.62, 2.63, 2.64, 2.76], "Ru": [2.92, 2.94, 2.98, 3.01], "species O": [2.01]}, "height_over_the_clean_face's_outermost_heavy_atom_ang": 0.0, "binding_energy_eV": {"r²SCAN": 279.05, "RPBE": 279.05, "PBEsol": 279.03}, "shifts": [{"from": "the substrate's own line", "eV": {"r²SCAN": 0.38, "RPBE": 0.34, "PBEsol": 0.35}, "initial-state_part_in_r²SCAN_eV": 0.53, "final-state_part_in_r²SCAN_eV": -0.15}], "in_r²SCAN": {"bader_charge_without_and_with_the_hole_e": [-1.15, -1.11], "correction_for_the_hole's_images_already_included_eV": 0.0}}, {"line": "Al 2p3/2", "atom": "Al3", "which_is": "surface Al bonded to 6 Ru and 3 Al, and to O of the species", "atoms_like_it_with_itself": 1, "bond_lengths_ang": {"Ru": [2.49, 2.49, 2.58, 2.58, 2.76, 2.76], "Al": [2.86, 2.98, 2.98], "species O": [1.79]}, "height_over_the_clean_face's_outermost_heavy_atom_ang": 0.0, "binding_energy_eV": {"r²SCAN": 72.0, "RPBE": 72.08, "PBEsol": 72.05}, "shifts": [{"from": "the substrate's own line", "eV": {"r²SCAN": 0.38, "RPBE": 0.37, "PBEsol": 0.38}, "initial-state_part_in_r²SCAN_eV": 0.37, "final-state_part_in_r²SCAN_eV": 0.01}], "in_r²SCAN": {"bader_charge_without_and_with_the_hole_e": [2.02, 0.94], "correction_for_the_hole's_images_already_included_eV": 0.0}}], "agreement_of_the_functionals": {"shifts_whose_sign_they_agree_on": 3, "shifts_whose_sign_they_disagree_on": 0, "their_mean_span": "0.16 eV, or 8% of the shifts' mean size"}, "clean_face's_top_atoms'_binding_energies_in_r²SCAN_eV": ["Ru bonded to 6 Al and 4 Ru, 0.0 Å deep: 278.53", "Al bonded to 6 Ru and 4 Al, 0.0 Å deep: 71.71", "Al bonded to 8 Ru and 6 Al, 2.1 Å deep: 71.68", "Ru bonded to 8 Al and 6 Ru, 2.1 Å deep: 278.81"], "structure": {"about": "In Å, with z along the outward normal. The atoms with lines are numbered, and the rest of the species and the slab's nearest atoms follow.", "cell_ang": [[11.907, 0.0, 0.0], [-5.954, 8.42, 0.0], [0.0, 0.0, 18.0]], "atoms": ["O1 0.00 0.00 0.00", "Ru2 1.46 0.90 -1.05", "Al3 0.00 -1.44 -1.06", "Ru -1.46 0.90 -1.05", "Ru -1.51 -3.42 -1.10", "Ru 1.52 -3.42 -1.10", "Al 2.93 2.97 -1.09", "Ru -1.48 -1.23 -3.16", "Ru 1.48 -1.23 -3.17", "Al 0.00 0.87 -3.20", "Al 0.00 3.07 -1.13", "Al 2.98 0.86 -3.20", "Al 2.97 -1.26 -1.12", "Al 0.00 -3.35 -3.19", "Ru 4.40 0.88 -1.09", "Ru 1.48 2.97 -3.19", "Al -2.97 -1.26 -1.12"]}, "run_times": ["the ground state of a slab in VASP, in PBEsol and then RPBE and then r²SCAN (65 atoms): 663 s on 16 vCPUs (AMD EPYC).", "a core hole of a slab in VASP, in PBEsol and then RPBE and then r²SCAN, 3 runs (65 atoms): 576 to 743 s each on 16 vCPUs (AMD EPYC)."]}